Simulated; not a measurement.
{"formula": "Cs3TlF6", "space_group": "I4/mmm", "property": "refractive index and optical absorption", "method": {"name": "r²SCAN by independent particles, moved to HSE06's gap, without excitons, local fields, phonons or spin–orbit coupling", "program": "dft", "known_error": "In our tests on 54 crystals with direct gaps over 1.2 eV, it missed the refractive index measured below the gap by 3% on average, while Abbe numbers were about a quarter too high, and absorption near the edge was often only half the measured."}, "notes": ["If p, d or f levels of Tl form a band edge, spin–orbit coupling mixes them, which can brighten a weak or forbidden transition, though not one that parity forbids, and can shrink the spread between polarisations.", "The onsets rest on HSE06's gap, which is too narrow in such halides, and leave out excitons, which lower a real edge and so take back part of that error. In our tests on five, that gap lay from 1.5 eV under the measured edge of absorption to 0.3 above it.", "Coordinates of k are in the reciprocal axes of the conventional cell.", "The remaining notes are on the crystal's structure and ground state.", "A real form can lie above another if it is made at high pressure or temperature. DFT can also misrank two forms, as r²SCAN puts rutile above anatase, and hcp Co above bcc.", "The gap of a halide in r²SCAN is typically 25 to 35% too narrow, by our tests."], "values": {"refractive_index_at_long_wavelengths": 1.51, "electronic_permittivity": 2.27, "refractive_index_at_589_nm": 1.52, "birefringence_at_long_wavelengths": 0.0, "birefringence_at_589_nm": 0.0, "abbe_number": 56, "onset_of_direct_absorption_at_1_per_μm_eV": 5.91, "onset_above_band_gap_eV": 0.8, "onset_of_direct_absorption_at_10_per_μm_eV": 6.54, "direct_absorption_at_589_nm_per_μm": 0, "efficiency_of_an_ideal_solar_cell_0.5_μm_thick_by_direct_absorption_percent": 0.0}, "structure": {"cell": {"a": 6.884, "c": 10.311}, "sites": [["Cs", "2a", 0, 0, 0], ["Cs", "4d", 0, 0.5, 0.25], ["Tl", "2b", 0, 0, 0.5], ["F", "4e", 0, 0, 0.2795], ["F", "8j", 0.1905, 0.5, 0]], "relaxed_in": "r²SCAN", "starting_structure": "a calculated one from the Materials Project"}, "ground_state": {"method": "r²SCAN", "program": "dft", "energy_above_hull_meV_per_atom": 66, "magnetic_order": "none"}, "notes_on_the_results": {"notes": ["Every transition is moved up by 1.23 eV, which makes the least direct gap 5.91 eV, as in HSE06. The band gap in HSE06 is 5.12 eV, and without phonons nothing is absorbed between the two.", "The transition across r²SCAN's least direct gap, at a point near k = (0.13, 0.07, 0), is weak: its Kane energy 2|p|²/m is 0.22 eV, as a mean over polarisations (0.33 across c and 0.00 along c). The first transition at that point whose mean Kane energy is 1 eV or more lies 0.34 eV higher.", "Some polarisation reaches 1 per μm at 5.91 eV, and at 6.13 eV all of them do, a spread of 0.22 eV. By axis, it is first reached at 5.91 eV across c and 6.13 eV along c.", "Up to 13 eV, the mean ε₂, smoothed, has peaks of 1.6 at 7.2 eV, 0.98 at 8.1 eV and 1.4 at 11.0 eV.", "The remaining notes are on the crystal's structure and ground state.", "The crystal lies 66 meV per atom above another structure of this formula, one from OQMD in space group P2_1/c."]}, "run_times": {"this_property": ["HSE06 single point with band energies (10 atoms, 3×3×3 k-mesh, bands at 5 k-points): 13 s on 16 vCPUs (AMD EPYC).", "r²SCAN single point with independent-particle optics, 2 runs (10 atoms, 75 k-points): 8 s (1 k-point for the optics, 26 empty bands) and 82 s (46 empty bands) on 4 vCPUs (AMD EPYC).", "Together these used 9.5 vCPU-minutes."]}}